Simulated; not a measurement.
{"formula": "Gd2OSeF2", "space_group": "P6_3/m", "property": "magnetic ground state among collinear orders", "method": {"name": "r²SCAN", "program": "dft", "known_error": "On compounds whose moments are Gd's in our tests, it told rightly whether a magnet has a net moment or is an antiferromagnet in 74 of 88, and gave a net moment to 14 of the 68 antiferromagnets. Its competing phases and elements may have used any of our builds. Put on one zero, their energies agreed within 0.13 meV per atom in nine of ten, but about one magnetic run in fifty ended in another state."}, "notes": ["The moments are spins alone, and a site's is that within a sphere whose radius is about 0.4 of its atom's shortest bond.", "A label such as Gd1 counts that element's sites, in the structure's order.", "The gap in r²SCAN is typically 20 to 30% too narrow, by our tests."], "caution": "Some of these results are doubtful; see the notes after them.", "structure": {"cell": {"a": 13.519, "c": 3.786}, "sites": [["Gd", "6h", 0.0555, 0.2898, 0.25], ["Gd", "6h", 0.118, 0.6028, 0.25], ["O", "6h", 0.4275, 0.0147, 0.25], ["Se", "6h", 0.487, 0.2814, 0.25], ["F", "6h", 0.0667, 0.7514, 0.25], ["F", "6h", 0.2089, 0.1071, 0.25]], "relaxed_in": "r²SCAN", "starting_structure": "a calculated one from the Materials Project"}, "values": {"magnetic_order": "antiferromagnetic", "kind_of_order_is_decided_in_this_method": false, "net_moment_μB_per_formula_unit": 0.0, "site_moments_μB": {"Gd1": [6.87, -6.87], "Gd2": [6.86, -6.86]}, "list_of_orders": [{"order": "spins opposed in half of the Gd2–Gd2 pairs at 3.55 Å, half of the Gd1–Gd2 pairs at 3.82 Å, all at 3.88 Å and 1/3 of the Gd2–Gd2 pairs at 5.87 Å", "energy_meV_per_magnetic_atom": -2.3}, {"order": "spins opposed in half of the Gd2–Gd2 pairs at 3.55 Å, half of the Gd1–Gd2 pairs at 3.82 Å, all at 3.88 Å and all of the Gd2–Gd2 pairs at 5.87 Å", "energy_meV_per_magnetic_atom": -2.3}, {"order": "the ground state's order (spins opposed in all of the Gd2–Gd2 pairs at 3.55 Å, none of the Gd1–Gd2 pairs at 3.82 Å, all at 3.88 Å and 2/3 of the Gd2–Gd2 pairs at 5.87 Å)", "energy_meV_per_magnetic_atom": -2.3}, {"order": "parallel spins", "energy_meV_per_magnetic_atom": 0}]}, "ground_state": {"method": "r²SCAN", "program": "dft", "energy_above_hull_meV_per_atom": 0}, "notes_on_the_results": {"notes": ["By their coarse meshes of k-points, the list's energies can be several meV off.", "The magnetic order is undecided, since the lowest states are too close to rank with confidence. One of them has a net moment of 2.3 μB per formula unit, and the values are for another. Spins are opposed in all of the Gd2–Gd2 pairs at 3.55 Å and in none of the Gd1–Gd1 pairs at 3.79 Å. The pairs that Se bridges at over 140° are Gd–Se–Gd at 5.87 Å (147°), 2/3 opposed.", "This is the lowest state found from 48 collinear starts. The list's distances and energies, per Gd, are from rougher runs with fewer k-points, on the structure relaxed from parallel spins. With the full k-points, and relaxed only where that promised a gain, this state lies 2.3 meV per Gd below parallel spins. Relaxing this order promised next to no gain, so its structure is the one to which the parallel start relaxed. The list leaves out further states, from −2.1 up."]}}